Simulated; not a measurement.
{"formula": "Cu2Au5Ga", "space_group": "I4/mmm", "property": "optical response and colour of a metal", "method": {"name": "r²SCAN", "program": "dft", "known_error": "In our tests on 21 metals, its reflectance near 633 nm missed the measured one by 4 percentage points in the median, but by 19 to 28 in copper, TiN and AuAl₂, and in an earlier test by 38 in VN."}, "notes": ["The spectrum is that of independent particles, without local fields or spin–orbit coupling. The free electrons' damping isn't calculated, but taken as 0.1 eV. The transitions between bands are smeared by 0.1 eV, and their lifetimes, which would smooth peaks and dips, are left out.", "A reflectance is a flat surface's at normal incidence, and the colour is that of its mirror reflection in daylight. They and ε are means over polarisations. The film is free-standing and has that mean ε, and the sunlight is AM1.5G. The sphere is far smaller than the wavelength, and a value for a range is a mean over photon energy.", "r²SCAN puts the filled d bands of Cu and Au too high, so any transitions from them begin too low, in a true metal by some tenths of an eV.", "The lowest plasmon is taken as the first energy at which ε₁ rises through zero with an ε₂ under 2, or under 5 if that zero is sharp."], "values": {"unscreened_plasma_energy_of_free_electrons_eV": 6.89, "least_unscreened_plasma_energy_over_polarisations_eV": 6.72, "polarisation_of_plasmon_and_onset": "none, as they are those of the mean ε", "lowest_plasmon_eV": null, "interband_onset_eV": null, "reflectance_percent": {"450 nm": 58, "550 nm": 61, "633 nm": 71, "650 nm": 73}, "permittivity_at_633_nm": {"ε1": -12, "ε2": 11}, "interband_ε2": {"0.5 eV": 107, "0.75 eV": 67, "1 eV": 26, "1.25 eV": 14, "1.5 eV": 12, "2 eV": 10, "3 eV": 8.0, "5 eV": 5.4}, "plasmonic_quality_−ε1/ε2_at_633_nm": 1.1, "colour_CIELAB": {"L*": 84, "a*": 3, "b*": 5, "C*": 6}, "sunlight_absorbed_by_an_opaque_piece_percent": 24, "daylight_through_a_10_nm_film_percent": 34, "width_of_hyperbolic_range_eV": 0.0, "absorption_of_a_small_sphere_in_water_um2_per_um3": {"400 to 700 nm": 23, "700 to 1350 nm": 2.5}, "mean_interband_ε2_from_800_to_2500_nm": 40}, "structure": {"cell": {"a": 5.729, "c": 7.748}, "sites": [["Cu", "4c", 0, 0.5, 0], ["Au", "2a", 0, 0, 0], ["Au", "8f", 0.25, 0.25, 0.25], ["Ga", "2b", 0, 0, 0.5]], "relaxed_in": "r²SCAN", "starting_structure": "a calculated one from the Alexandria database"}, "ground_state": {"method": "r²SCAN", "program": "dft", "energy_above_hull_meV_per_atom": 49, "magnetic_order": "none"}, "notes_on_the_results": {"notes": ["The free electrons' plasma energy is 6.89 eV (6.7 across c and 7.2 along c). The mean ε₁ first rises through zero at 7.52 eV, but with an ε₂ of 3.7 that is too damped to count as a plasmon. With such a loss a zero counts only if its width is under a fifth of its energy, and this one's width is more than that energy. The mean ε has no plasmon up to 22 eV.", "The mean ε₂ of the transitions between bands is already over 1 at 0.3 eV, the lowest energy that is looked at, so no onset is given.", "The absorption of a small sphere of it in water has no strong, clear peak between 0.5 and 5 eV, but rises to 79 μm² per μm³ by 5 eV. The sphere's plasmon needs ε₁ near −3.5 and a small ε₂.", "From 7.77 eV to 8 eV, the highest that is looked at, ε₁ is negative for one polarisation and positive for another, and that is the widest of several such stretches. But to count as hyperbolic it has to be larger in size than ε₂ in both, and no such range is 0.05 eV wide. Within that stretch it comes nearest at 7.91 eV, where ε is 0.07 + 3.7i across c and −0.07 + 3.6i along c."]}, "run_times": {"this_property": ["r²SCAN single point with independent-particle optics (8 atoms, 8×8×8 k-mesh, 113 bands, k·p interpolation between the k-points): 79 s on 4 vCPUs (AMD EPYC)."]}}